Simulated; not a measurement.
{"material": "amorphous SiO₂/largely crystalline HfO₂ with an oxide layer of 50% Sr and 50% Zr, at 10.9×10¹⁴ cations/cm²", "family": "thinner and thicker dipole layers between amorphous silica and largely crystalline hafnia", "design": {"dopant": "Zr", "codopant": "Sr", "share": 50, "cations": 12}, "added_cations_1e14_per_cm2": {"Sr": 5.44, "Zr": 5.44}, "method": "Learned potentials made this structure. NEP89 quenched the two films, and PET-MAD relaxed them, and then, with every mass set to 25 u, melted the middle of the stack at 5000 K, held it at 3200 K for 4.5 ps, cooled it to 1400 K in 9 ps and then to 100 K, and relaxed it. r²SCAN at 500 eV (PAW, Γ point, dipole correction) then relaxed it for up to 12 steps, towards 0.12 eV/Å. Atoms tagged 0 stayed where the potentials put them, and those tagged 2 moved as one body. The undoped stacks' and crystalline oxides' values were calculated beforehand in the DFT code, with the same PAW files. A threshold shift is the vacuum step of a blank, which is the same stack with a layer of HfO₂, less this stack's. The blank's layer has as many cations as this one. What HSE06 adds to the blank is taken from a blank with eight. No cell was tested for whether bonds still join the silica to the hafnia.", "check_against_measurements": "At this dose the method failed its check. With La, Al and Y, mean shifts from the blank were 0.37 V off, where predicting no shift gives 0.29, though the three came out in the measured order. From the stack with no layer, which wasn't the check's zero, they were 0.20 V off. The measured values were interpolated or scaled from other doses, and the other elements and quantities are unchecked at this one. Measured with Sr alone, in other stacks: the most negative of five caps of unknown dose (Kirsch et al., Applied Physics Letters, 2008), whose shifts were 0.25 to 0.6 V in size (Sivasubramani et al., VLSI Symposium 2007). No measured shift was compared for Zr.", "limits": "There is no silicon channel, gate metal or fixed charge, and the layer was put at the interface by hand. The potentials have no explicit long-range electrostatics. PET-MAD's energies favour large dipoles more than r²SCAN's do, so it probably exaggerates differences between layers. The slab's free faces can set its gap. The melt's height is fixed by an assumed volume for each oxide, which the added thickness mostly repeats.", "note": "This is one small glass. Its step scatters from glass to glass by 0.6 to 1.2 V, depending on the layer, so only the mean of many is a prediction. A state's shares are as the DFT code divides it among the atoms, and another division would give other shares.", "zero_of_the_shifts": "The blank only adds HfO₂ to HfO₂, which should shift nothing, yet its vacuum step lies 0.41 ± 0.05 V from that of the stack with no layer, for an unknown cause. So the zero of these shifts is unsure by about that much, and those from the blank were mostly more negative than the measured ones.", "threshold_shift_of_all_cells_V": {"mean": -0.906, "standard_error": 0.074, "cells": 127, "mean_from_the_stack_with_no_layer": -0.501}, "r2SCAN": {"vacuum_step_hafnia_less_silica_eV": -0.489, "slab_gap_eV": 4.42, "highest_filled_state_shares": {"O": 0.95, "Si": 0.0, "Hf": 0.05, "Sr": 0.0, "Zr": 0.0}, "lowest_empty_state_shares": {"O": 0.51, "Si": 0.03, "Hf": 0.23, "Sr": 0.16, "Zr": 0.07}, "threshold_shift_V": -1.598, "largest_force_left_eV_per_angstrom": 0.067, "dopants": {"Sr": {"effective_coordination_number": 5.54, "oxygen_bond_angstrom": 2.557, "share_of_its_oxygens_on_Si": 0.36, "share_of_its_oxygens_on_Hf": 0.32}, "Zr": {"effective_coordination_number": 5.24, "oxygen_bond_angstrom": 2.086, "share_of_its_oxygens_on_Si": 0.36, "share_of_its_oxygens_on_Hf": 0.32}}, "Si_O_Si_bridges": 43, "oxygens_on_one_Si": 10, "O_O_bonds": 0}, "structure_from_the_learned_potentials": {"cell_angstrom": [10.5, 10.5, 30.0], "elements": "O O Si O Si O O O O O Si Si O O O O O O O Si O O Si O O O O O Si O O O O Si O Si O Si O O Si O O O Si O O O Si O Si Si Si Si Si O O O O O O O O O Si Si Si Si O Si O Si O O O Hf O O O O O O O Hf Hf O O O O O Hf Hf O O O O O O Hf Hf O O Hf O Hf O O Hf Hf O Hf Hf O O Hf O Hf O O Hf O O O O O O Hf O Hf O O Hf O O O Hf O Hf Hf O O Hf Hf O Sr Zr O O O O Sr O O O O O Sr Zr O O Zr O O O Zr Sr Sr Zr O O Sr O Zr O", "tags": "111011001000011111000100110010101011101010011011010000000011000001111111212212121112222111212211112111111221122112221222212122221122111211222112111111111111111111111111111111", "positions_angstrom": [[3.293, 6.014, 11.525], [10.174, 4.697, 9.265], [2.189, 0.54, 9.301], [2.556, 7.418, 8.501], [0.116, 1.38, 11.325], [7.362, 3.837, 12.114], [2.048, 0.667, 7.674], [3.734, 3.728, 5.74], [10.402, 10.365, 11.893], [0.396, 8.59, 7.456], [4.088, 7.032, 8.15], [5.14, 9.681, 6.621], [4.251, 5.845, 7.063], [2.929, 0.879, 12.458], [5.288, 10.47, 11.924], [9.56, 1.51, 15.324], [0.165, 7.317, 9.712], [0.202, 2.136, 12.79], [7.866, 5.01, 7.351], [4.957, 4.532, 6.425], [5.914, 10.472, 7.823], [8.251, 0.011, 9.04], [1.022, 4.642, 8.314], [4.654, 8.32, 7.361], [6.919, 1.677, 10.602], [6.488, 8.936, 10.055], [7.579, 8.41, 7.652], [7.849, 2.363, 8.091], [0.167, 2.261, 16.249], [9.134, 9.117, 5.579], [0.604, 1.232, 17.433], [1.551, 3.405, 7.402], [7.02, 4.384, 9.665], [1.189, 8.236, 8.804], [7.076, 8.697, 12.733], [10.141, 5.921, 10.363], [4.697, 8.094, 11.757], [7.139, 3.821, 8.171], [1.532, 10.122, 14.896], [9.204, 5.132, 5.208], [2.164, 4.91, 11.133], [6.347, 9.361, 5.546], [3.873, 10.435, 5.948], [2.183, 4.81, 9.476], [6.027, 9.069, 11.594], [7.524, 7.031, 5.465], [6.046, 5.927, 11.626], [1.277, 1.534, 10.179], [2.306, 0.413, 6.09], [3.71, 0.812, 9.889], [7.704, 5.474, 5.803], [7.001, 9.549, 8.646], [0.225, 5.644, 5.596], [2.143, 3.384, 5.86], [7.676, 8.526, 6.026], [5.615, 3.677, 7.642], [6.231, 4.824, 5.396], [2.024, 1.841, 5.357], [4.88, 6.655, 9.483], [9.388, 1.994, 10.422], [0.423, 7.21, 5.14], [0.58, 5.734, 7.19], [1.295, 9.807, 5.424], [1.266, 4.502, 5.031], [0.193, 8.676, 5.864], [4.694, 6.62, 11.081], [7.292, 5.077, 11.061], [8.137, 1.542, 9.522], [8.655, 5.958, 11.038], [6.603, 2.333, 12.074], [4.946, 2.452, 11.937], [4.146, 1.066, 11.448], [9.161, 6.92, 23.134], [3.97, 9.546, 16.43], [7.411, 9.672, 24.908], [5.664, 8.383, 24.528], [3.948, 0.293, 21.257], [2.166, 4.4, 22.944], [7.339, 8.27, 20.983], [3.915, 1.99, 24.967], [7.248, 6.653, 17.442], [2.142, 2.724, 19.29], [5.632, 5.532, 19.412], [9.168, 3.141, 24.532], [0.413, 0.556, 23.434], [5.669, 4.391, 22.947], [0.417, 1.99, 24.961], [9.087, 0.13, 19.254], [3.94, 3.033, 21.02], [5.762, 0.269, 19.297], [9.162, 8.384, 24.526], [9.146, 9.331, 20.823], [3.909, 9.674, 24.902], [7.413, 7.232, 24.955], [3.845, 5.544, 21.257], [2.162, 5.42, 19.221], [3.57, 4.197, 14.802], [4.09, 6.637, 17.395], [7.413, 5.801, 23.428], [7.439, 1.558, 19.784], [0.426, 0.296, 21.222], [5.821, 2.752, 19.311], [5.623, 9.42, 20.798], [0.401, 8.278, 20.993], [2.174, 9.368, 20.757], [3.91, 7.234, 24.954], [3.913, 4.429, 24.9], [2.167, 4.126, 20.812], [0.458, 1.551, 19.602], [0.409, 9.675, 24.899], [3.912, 5.803, 23.428], [7.341, 6.762, 19.554], [8.941, 5.336, 19.138], [7.417, 1.988, 24.969], [3.914, 0.556, 23.44], [0.415, 4.43, 24.895], [3.854, 6.742, 19.497], [5.667, 9.642, 22.949], [2.164, 6.922, 23.13], [5.668, 3.138, 24.535], [2.166, 1.67, 23.146], [7.455, 3.0, 21.206], [5.663, 6.916, 23.138], [4.034, 1.787, 17.494], [2.161, 9.646, 22.944], [9.166, 4.395, 22.945], [2.166, 3.142, 24.53], [5.666, 1.667, 23.153], [3.984, 1.596, 19.545], [0.348, 5.546, 21.158], [9.164, 1.67, 23.148], [7.415, 0.553, 23.441], [9.135, 7.936, 19.243], [2.271, 0.199, 19.225], [7.454, 5.539, 21.268], [2.162, 8.386, 24.523], [3.924, 8.254, 20.945], [5.685, 4.142, 20.847], [0.412, 5.805, 23.422], [7.418, 4.428, 24.903], [9.157, 9.645, 22.948], [9.164, 4.121, 20.81], [0.41, 6.791, 19.459], [0.414, 7.234, 24.95], [8.915, 3.592, 14.005], [10.414, 0.134, 13.91], [1.677, 9.531, 9.624], [7.554, 3.888, 16.171], [3.977, 1.254, 14.859], [7.088, 9.337, 16.243], [2.017, 5.065, 16.788], [5.643, 7.449, 15.092], [8.51, 6.294, 15.01], [0.689, 5.516, 11.544], [0.41, 3.016, 21.078], [0.08, 6.527, 17.389], [3.643, 9.395, 13.855], [2.795, 0.713, 16.473], [7.125, 1.766, 13.468], [2.102, 7.938, 19.207], [7.581, 8.043, 14.607], [5.617, 8.087, 19.069], [1.603, 2.354, 15.426], [7.429, 0.284, 21.336], [5.393, 8.262, 16.969], [6.32, 1.398, 15.765], [9.532, 9.267, 17.177], [2.877, 2.707, 13.784], [9.158, 2.631, 19.305], [2.456, 3.628, 12.006], [5.498, 5.138, 15.984], [9.281, 9.196, 14.643], [8.774, 5.38, 16.904], [10.311, 3.812, 16.51]]}, "structure_after_r2SCAN": {"cell_angstrom": [10.5, 10.5, 30.0], "elements": "O O Si O Si O O O O O Si Si O O O O O O O Si O O Si O O O O O Si O O O O Si O Si O Si O O Si O O O Si O O O Si O Si Si Si Si Si O O O O O O O O O Si Si Si Si O Si O Si O O O Hf O O O O O O O Hf Hf O O O O O Hf Hf O O O O O O Hf Hf O O Hf O Hf O O Hf Hf O Hf Hf O O Hf O Hf O O Hf O O O O O O Hf O Hf O O Hf O O O Hf O Hf Hf O O Hf Hf O Sr Zr O O O O Sr O O O O O Sr Zr O O Zr O O O Zr Sr Sr Zr O O Sr O Zr O", "tags": "111011001000011111000100110010101011101010011011010000000011000001111111212212121112222111212211112111111221122112221222212122221122111211222112111111111111111111111111111111", "positions_angstrom": [[3.276, 6.076, 11.503], [10.177, 4.695, 9.259], [2.207, 0.54, 9.283], [2.556, 7.418, 8.501], [0.148, 1.474, 11.154], [7.344, 3.815, 12.081], [2.048, 0.667, 7.674], [3.734, 3.728, 5.74], [10.579, 10.463, 11.73], [0.396, 8.59, 7.456], [4.088, 7.032, 8.15], [5.14, 9.681, 6.621], [4.251, 5.845, 7.063], [2.885, 0.82, 12.445], [5.306, 10.451, 11.893], [9.933, 1.69, 15.12], [0.177, 7.31, 9.718], [0.183, 2.277, 12.561], [7.866, 5.01, 7.351], [4.957, 4.532, 6.425], [5.914, 10.472, 7.823], [8.253, -0.01, 9.048], [1.022, 4.642, 8.314], [4.654, 8.32, 7.361], [6.933, 1.657, 10.584], [6.4, 8.904, 9.972], [7.579, 8.41, 7.652], [7.849, 2.363, 8.091], [0.565, 2.547, 15.905], [9.134, 9.117, 5.579], [1.01, 1.619, 17.164], [1.551, 3.405, 7.402], [7.014, 4.39, 9.651], [1.189, 8.236, 8.804], [7.315, 8.803, 12.474], [10.154, 5.91, 10.365], [4.789, 8.079, 11.802], [7.139, 3.821, 8.171], [1.838, 10.201, 15.031], [9.204, 5.132, 5.208], [2.193, 4.916, 11.116], [6.347, 9.361, 5.546], [3.873, 10.435, 5.948], [2.189, 4.83, 9.458], [6.08, 9.076, 11.533], [7.524, 7.031, 5.465], [6.04, 5.894, 11.612], [1.33, 1.646, 10.039], [2.306, 0.413, 6.09], [3.73, 0.77, 9.878], [7.704, 5.474, 5.803], [7.001, 9.549, 8.646], [0.225, 5.644, 5.596], [2.143, 3.384, 5.86], [7.676, 8.526, 6.026], [5.615, 3.677, 7.642], [6.231, 4.824, 5.396], [2.024, 1.841, 5.357], [4.878, 6.66, 9.484], [9.41, 2.046, 10.266], [0.423, 7.21, 5.14], [0.58, 5.734, 7.19], [1.295, 9.807, 5.424], [1.266, 4.502, 5.031], [0.193, 8.676, 5.864], [4.706, 6.63, 11.086], [7.292, 5.064, 11.05], [8.129, 1.53, 9.487], [8.665, 5.932, 11.041], [6.638, 2.292, 12.063], [4.956, 2.393, 11.932], [4.114, 0.994, 11.447], [9.577, 7.283, 22.712], [4.492, 9.864, 16.314], [7.827, 10.036, 24.485], [6.08, 8.747, 24.105], [4.352, 0.652, 20.815], [2.582, 4.763, 22.522], [7.775, 8.636, 20.594], [4.331, 2.353, 24.544], [7.666, 6.976, 17.077], [2.545, 3.006, 18.981], [6.054, 5.864, 18.994], [9.584, 3.504, 24.11], [0.829, 0.919, 23.011], [6.085, 4.755, 22.525], [0.833, 2.353, 24.538], [9.514, 0.52, 18.869], [4.372, 3.397, 20.617], [6.216, 0.614, 18.845], [9.578, 8.748, 24.104], [9.566, 9.684, 20.41], [4.325, 10.037, 24.479], [7.829, 7.596, 24.532], [4.261, 5.892, 20.849], [2.568, 5.741, 18.827], [4.036, 4.425, 14.644], [4.478, 6.947, 17.049], [7.829, 6.164, 23.005], [7.861, 1.928, 19.377], [0.901, 0.65, 20.785], [6.237, 3.106, 18.886], [6.052, 9.781, 20.386], [0.829, 8.649, 20.568], [2.614, 9.726, 20.311], [4.326, 7.598, 24.531], [4.329, 4.793, 24.477], [2.579, 4.468, 20.424], [0.798, 1.954, 19.247], [0.825, 10.039, 24.476], [4.328, 6.166, 23.005], [7.774, 7.12, 19.174], [9.388, 5.718, 18.758], [7.833, 2.351, 24.546], [4.33, 0.919, 23.017], [0.831, 4.794, 24.473], [4.259, 7.083, 19.128], [6.083, 10.006, 22.527], [2.58, 7.286, 22.707], [6.084, 3.502, 24.112], [2.582, 2.034, 22.723], [7.865, 3.357, 20.792], [6.079, 7.28, 22.715], [4.368, 2.187, 17.111], [2.577, 10.009, 22.521], [9.582, 4.758, 22.522], [2.582, 3.505, 24.108], [6.082, 2.03, 22.73], [4.426, 1.969, 19.142], [0.762, 5.913, 20.759], [9.58, 2.034, 22.726], [7.831, 0.916, 23.018], [9.554, 8.307, 18.833], [2.829, 0.459, 18.644], [7.872, 5.898, 20.859], [2.578, 8.75, 24.101], [4.338, 8.618, 20.553], [6.102, 4.496, 20.435], [0.828, 6.168, 23.0], [7.834, 4.792, 24.48], [9.573, 10.009, 22.525], [9.568, 4.503, 20.418], [0.822, 7.141, 19.065], [0.83, 7.598, 24.527], [9.095, 3.694, 13.802], [10.925, 0.384, 13.696], [1.677, 9.54, 9.612], [8.022, 4.188, 15.984], [4.326, 1.324, 14.632], [7.534, 9.584, 15.939], [2.449, 5.466, 16.401], [6.039, 7.699, 14.802], [8.922, 6.55, 14.671], [0.702, 5.476, 11.538], [0.791, 3.391, 20.712], [0.525, 6.862, 17.003], [3.905, 9.432, 13.91], [3.08, 0.868, 16.412], [7.194, 1.756, 13.437], [2.524, 8.272, 18.806], [8.005, 8.295, 14.317], [6.05, 8.398, 18.75], [1.95, 2.438, 15.025], [7.833, 0.646, 20.912], [5.886, 8.499, 16.67], [6.47, 1.437, 15.763], [10.037, 9.659, 16.762], [3.444, 2.879, 13.678], [9.566, 3.035, 18.897], [2.578, 3.641, 11.954], [5.939, 5.347, 15.857], [9.691, 9.476, 14.289], [9.234, 5.693, 16.553], [10.777, 4.122, 16.065]]}, "run_times": ["melt and quench of 2 cells with the learned potential PET-MAD, 64 runs (174 atoms): 2,868 to 5,263 s each on 4 vCPUs (AMD EPYC, Intel Xeon).", "r²SCAN relaxation, 127 runs (174 atoms): 126 to 1,047 s each on 16 vCPUs (AMD EPYC, Intel Xeon).", "HSE06 single point, 4 runs (174 atoms): 421 to 773 s each on 16 vCPUs (AMD EPYC)."]}